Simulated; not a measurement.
{"formula": "Ti2Pd6Cu", "space_group": "Fmmm", "property": "orbital make-up of the electronic states", "method": {"name": "r²SCAN, with Löwdin's projections of the states", "program": "our DFT code", "known_error": "In our tests on 61 crystals, our DFT code and VASP agreed within 0.05 eV on a centre and 1 point on a share nine times in ten, but another choice of orbitals often changes a share by 10 to 60% of itself, and typically moves a centre by 0.1 eV, or by 0.3 for an early metal's d and 0.7 for a metal's p."}, "notes": ["Our DFT code projects the states on free atoms' orbitals, made orthogonal by Löwdin's method, and our own script averages over energy, so counts and shares are approximate.", "A shell's centre is the mean energy of the middle 80% of its filled states, over all its element's atoms, and its marks are the means around their 10% and 90% points. Its count includes its share of the bonds, so a formally empty shell has one too.", "Energies are from the Fermi level, and states are counted down to −12 eV, or −17 for Ti 3d. A shell may have gaps between its marks, so its centre is a mean and needn't be a level. Weight in a distant band can pull a mark far out, and the centre too.", "Densities of states are of both spins, and are converged to about 5%, except beside narrow peaks and in dips. Those at the Fermi level are averaged over about 0.1 eV, so beside a steep edge they take in its tail.", "The rest of the states lies in shells that aren't named, such as most elements' outer s, or in no orbital, as between the atoms. Most metals' empty p shells aren't projected on, so their neighbours' counts and shares take in part of that weight."], "structure": {"cell": {"a": 4.099, "b": 10.704, "c": 12.073}, "sites": [["Ti", "8i", 0, 0, 0.3488], ["Pd", "8h", 0, 0.3372, 0], ["Pd", "16m", 0, 0.1509, 0.1705], ["Cu", "4a", 0, 0, 0]], "relaxed_in": "r²SCAN", "starting_structure": "a calculated one from the Alexandria database"}, "values": {"filled_shells": {"Ti 3d": {"electrons_per_atom": 2.7, "centre_eV": -3.08, "lower_mark_eV": -5.2, "upper_mark_eV": -0.5}, "Pd 4d": {"electrons_per_atom": 9.3, "centre_eV": -3.5, "lower_mark_eV": -5.2, "upper_mark_eV": -1.7}, "Cu 3d": {"electrons_per_atom": 9.7, "centre_eV": -3.22, "lower_mark_eV": -4.7, "upper_mark_eV": -2.0}}, "states_at_the_fermi_level_per_eV_per_atom": 0.51, "mean_states_per_eV_per_atom_in_ranges_from_the_fermi_level": {"−1.5 to 0 eV": 0.48, "−0.3 to 0 eV": 0.35, "0 to 0.3 eV": 0.74, "0 to 1.5 eV": 1.01}, "shares_at_the_fermi_level_percent": {"Ti 3d": 50, "Pd 4d": 27, "Cu 3d": 2, "the rest": 20}, "states_at_the_fermi_level_per_eV_per_atom_of_its_element": {"Ti 3d": 1.14, "Pd 4d": 0.21, "Cu 3d": 0.11}}, "ground_state": {"method": "r²SCAN", "program": "our DFT code", "energy_above_hull_meV_per_atom": 80, "magnetic_order": "none"}, "notes_on_the_results": {"notes": ["Within 1.5 eV of the Fermi level the density of states, per eV and atom and averaged over about 0.1 eV, is highest (1.31) at +0.65 eV. Within 1.5 eV of the Fermi level it is lowest (0.29) at −0.30 eV."]}, "run_times": {"this_property": ["Our DFT code, r²SCAN single point with density of states (9 atoms, 10×10×10 k-mesh, 18×18×18 k-mesh for the density of states): 53 s on 16 vCPUs (AMD EPYC)."]}}